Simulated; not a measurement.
{"formula": "Y2Al2Ge3", "space_group": "C2/m", "property": "band gap", "method": {"name": "HSE06, without phonons or spin–orbit coupling", "program": "dft", "known_error": "In our tests HSE06 closed several narrow gaps, of up to 0.3 eV, and an optical one of 0.75 eV. A zero can also be false where the real crystal has a lower symmetry."}, "structure": {"cell": {"a": 15.188, "b": 4.14, "c": 11.737, "beta": 126.07}, "sites": [["Y", "4i", 0.1018, 0, 0.4511], ["Y", "4i", 0.2302, 0, 0.8347], ["Al", "4i", 0.0914, 0, 0.163], ["Al", "4i", 0.4525, 0, 0.1864], ["Ge", "4i", 0.1157, 0, 0.9674], ["Ge", "4i", 0.3371, 0, 0.6823], ["Ge", "4i", 0.4154, 0, 0.3738]], "relaxed_in": "r²SCAN", "starting_structure": "a calculated one from the Alexandria database"}, "values": {"band_gap_eV": 0.0}, "ground_state": {"method": "r²SCAN", "program": "dft", "energy_above_hull_meV_per_atom": 16, "band_gap_eV": 0.0, "magnetic_order": "none"}, "run_times": {"this_property": ["HSE06 single point with band energies (14 atoms, 81 k-points, bands at 14 k-points): 38 s on 16 vCPUs (AMD EPYC)."]}}